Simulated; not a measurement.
{"formula": "Sc6CuSn2", "space_group": "P-62m", "property": "orbital make-up of the electronic states", "method": {"name": "r²SCAN, with Löwdin's projections of the states", "program": "our DFT code", "known_error": "In our tests on 61 crystals, our DFT code and VASP agreed within 0.05 eV on a centre and 1 point on a share nine times in ten, but another choice of orbitals often changes a share by 10 to 60% of itself, and typically moves a centre by 0.1 eV, or by 0.3 for an early metal's d and 0.7 for a metal's p."}, "notes": ["Our DFT code projects the states on free atoms' orbitals, made orthogonal by Löwdin's method, and our own script averages over energy, so counts and shares are approximate.", "A shell's centre is the mean energy of the middle 80% of its filled states, over all its element's atoms, and its marks are the means around their 10% and 90% points. Its count includes its share of the bonds, so a formally empty shell has one too.", "Energies are from the Fermi level, and states are counted down to −12 eV, or −17 for Sc 3d, Sn 5s and Sn 5p. A shell may have gaps between its marks, so its centre is a mean and needn't be a level. Weight in a distant band can pull a mark far out, and the centre too.", "Densities of states are of both spins, and are converged to about 5%, except beside narrow peaks and in dips. Those at the Fermi level are averaged over about 0.1 eV, so beside a steep edge they take in its tail.", "The rest of the states lies in shells that aren't named, such as most elements' outer s, or in no orbital, as between the atoms. Most metals' empty p shells aren't projected on, so their neighbours' counts and shares take in part of that weight.", "The d shell of Sc is wide enough to take in part of the neighbours' states, so its weight in the filled states and at the Fermi level can be too high.", "These states are calculated without spin–orbit coupling, which would split Sn 5p.", "The remaining notes are on the crystal's structure and ground state.", "r²SCAN can give a metal moments that are too large, or that the real one lacks, and can choose the wrong order."], "values": {"filled_shells": {"Sc 3d": {"electrons_per_atom": 1.8, "centre_eV": -1.35, "lower_mark_eV": -3.9, "upper_mark_eV": -0.2}, "Cu 3d": {"electrons_per_atom": 9.6, "centre_eV": -3.5, "lower_mark_eV": -3.8, "upper_mark_eV": -3.2}, "Sn 5s": {"electrons_per_atom": 1.4, "centre_eV": -7.73, "lower_mark_eV": -8.6, "upper_mark_eV": -5.1}, "Sn 5p": {"electrons_per_atom": 3.4, "centre_eV": -2.41, "lower_mark_eV": -4.0, "upper_mark_eV": -0.9}}, "states_at_the_fermi_level_per_eV_per_atom": 0.63, "mean_states_per_eV_per_atom_in_ranges_from_the_fermi_level": {"−1.5 to 0 eV": 0.78, "−0.3 to 0 eV": 0.65, "0 to 0.3 eV": 0.65, "0 to 1.5 eV": 1.01}, "shares_at_the_fermi_level_percent": {"Sc 3d": 81, "Sn 5p": 9, "Cu 3d": 1, "the rest": 9}, "states_at_the_fermi_level_per_eV_per_atom_of_its_element": {"Sc 3d": 0.77, "Cu 3d": 0.072, "Sn 5s": 0.005, "Sn 5p": 0.26}}, "structure": {"cell": {"a": 7.863, "c": 3.772}, "sites": [["Sc", "3f", 0.4, 0, 0], ["Sc", "3g", 0.7571, 0, 0.5], ["Cu", "1a", 0, 0, 0], ["Sn", "2d", "1/3", "2/3", 0.5]], "relaxed_in": "r²SCAN", "starting_structure": "a calculated one from the Alexandria database"}, "ground_state": {"method": "r²SCAN", "program": "our DFT code", "energy_above_hull_meV_per_atom": 27, "magnetic_order": "ferromagnetic"}, "notes_on_the_results": {"notes": ["Within 1.5 eV of the Fermi level the density of states, per eV and atom and averaged over about 0.1 eV, is highest (1.46) at +0.55 eV. Within 1.5 eV of the Fermi level it is lowest (0.40) at −1.45 eV."]}, "run_times": {"this_property": ["Our DFT code, r²SCAN single point with density of states (9 atoms, 250 k-points, 1,700-point k-mesh for the density of states, spin-polarised): 59 s on 16 vCPUs (AMD EPYC)."]}}